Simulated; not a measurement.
{"series": "A metal's adatom takes a ligand from the terrace and desorbs (the metal and its face: Au on Au(111); the element that it takes: F; its other ligands, which are O atoms: 0; the atoms of that element on the cell's terrace: 1)", "what_changes": "the atoms of that element that it already has", "about": "These values are gathered from the members' own records, and the series may have further members that aren't given here. A pair of members is compared in the methods that have both. The methods disagree on it if two put it in opposite orders, each by more than any stated margin, and it's otherwise too close to tell if one is within that margin. Signs are counted likewise. A percentage is null where the mean size is within the margin. Agreement between methods doesn't show that they're right.", "quantities": [{"quantity": "the barrier to the ligand's uptake, from the lowest earlier minimum, in eV", "methods_and_checks": ["Plane-wave PAW DFT on slabs in the DFT code, with no zero-point terms. A learned potential proposed the structures, r²SCAN+rVV10 converged them, and any other method is a single point on those. This sort of step hasn't been checked against measurements. In a related check of 14 measured bonds of H, O, Cl and I atoms to metals, r²SCAN+rVV10 overbound by a mean 12% (28% in the four with a halogen), where RPBE erred by 5%. RPBE has no dispersion term, so can put a state that dispersion binds, as it does a large adsorbed molecule, far too high. The methods' agreement is therefore also counted without it. Each member's path starts from just one arrangement. So a difference of several tenths of an eV, or as much as a barrier itself, may only reflect the side from which the ligand comes, or a missed path."], "members": [{"member": "0", "note": "Its own record lists a doubt. Its saddle is very loose, or another motion's. The barrier's saddle is that of the approach across the terrace, with the new bond's atoms still 3.6 Å apart. Its path ends 0.16 eV above the lowest adsorbed product found. The new bond forms over another saddle than the barrier's, which r²SCAN+rVV10 puts at +0.06 eV from the surface before the step.", "r²SCAN+rVV10": 0.08, "rev-vdW-DF2": 0.09, "RPBE": 0.09}, {"member": "1", "note": "Its own record lists a doubt. The barrier counts from before a move of 2.9 Å to the path's start, whose own saddle wasn't located. ", "r²SCAN+rVV10": 0.36, "rev-vdW-DF2": 0.3, "RPBE": 0.31}, {"member": "2", "note": "Its own record lists a doubt.", "r²SCAN+rVV10": 0.89, "rev-vdW-DF2": 0.76, "RPBE": 0.64}], "agreement": {"margin": 0.03, "all methods but RPBE": {"on_each_member's_sign": {"agree": 3, "disagree": 0}, "on_each_pair's_order": {"agree": 3, "disagree": 0}}, "all methods": {"on_each_member's_sign": {"agree": 3, "disagree": 0}, "on_each_pair's_order": {"agree": 3, "disagree": 0}}, "rev-vdW-DF2 against r²SCAN+rVV10": {"on_each_member's_sign": {"agree": 3, "disagree": 0}, "on_each_pair's_order": {"agree": 3, "disagree": 0}, "mean_difference": -0.06, "mean_absolute_difference_as_percent_of_the_mean_size": 15.0, "mean_absolute_difference_in_changes_between_members_as_percent_of_their_mean_size": 17.3}, "RPBE against r²SCAN+rVV10": {"on_each_member's_sign": {"agree": 3, "disagree": 0}, "on_each_pair's_order": {"agree": 3, "disagree": 0}, "mean_difference": -0.0967, "mean_absolute_difference_as_percent_of_the_mean_size": 23.3, "mean_absolute_difference_in_changes_between_members_as_percent_of_their_mean_size": 32.1}}}, {"quantity": "the reaction energy of the ligand's uptake, to the lowest adsorbed product found, in eV", "methods_and_checks": ["Plane-wave PAW DFT on slabs in the DFT code, with no zero-point terms. A learned potential proposed the structures, r²SCAN+rVV10 converged them, and any other method is a single point on those. This sort of step hasn't been checked against measurements. In a related check of 14 measured bonds of H, O, Cl and I atoms to metals, r²SCAN+rVV10 overbound by a mean 12% (28% in the four with a halogen), where RPBE erred by 5%. RPBE has no dispersion term, so can put a state that dispersion binds, as it does a large adsorbed molecule, far too high. The methods' agreement is therefore also counted without it."], "members": [{"member": "0", "note": "Its own record lists a doubt.", "r²SCAN+rVV10": -0.25, "rev-vdW-DF2": -0.38, "RPBE": -0.66}, {"member": "1", "note": "Its own record lists a doubt.", "r²SCAN+rVV10": -0.39, "rev-vdW-DF2": -0.41, "RPBE": -0.41}, {"member": "2", "note": "Its own record lists a doubt.", "r²SCAN+rVV10": 0.76, "rev-vdW-DF2": 0.6, "RPBE": 0.36}], "agreement": {"margin": 0.03, "all methods but RPBE": {"on_each_member's_sign": {"agree": 3, "disagree": 0}, "on_each_pair's_order": {"agree": 2, "disagree": 0, "too_close_to_tell": 1}}, "all methods": {"on_each_member's_sign": {"agree": 3, "disagree": 0}, "on_each_pair's_order": {"agree": 2, "disagree": 1}}, "rev-vdW-DF2 against r²SCAN+rVV10": {"on_each_member's_sign": {"agree": 3, "disagree": 0}, "on_each_pair's_order": {"agree": 2, "disagree": 0, "too_close_to_tell": 1}, "mean_difference": -0.103, "mean_absolute_difference_as_percent_of_the_mean_size": 22.1, "mean_absolute_difference_in_changes_between_members_as_percent_of_their_mean_size": 12.2}, "RPBE against r²SCAN+rVV10": {"on_each_member's_sign": {"agree": 3, "disagree": 0}, "on_each_pair's_order": {"agree": 2, "disagree": 1}, "mean_difference": -0.277, "mean_absolute_difference_as_percent_of_the_mean_size": 59.3, "mean_absolute_difference_in_changes_between_members_as_percent_of_their_mean_size": 33.9}}}, {"quantity": "the desorption energy of the lowest adsorbed product found, in eV", "methods_and_checks": ["Plane-wave PAW DFT on slabs in the DFT code, with no zero-point terms. A learned potential proposed the structures, r²SCAN+rVV10 converged them, and any other method is a single point on those. This sort of step hasn't been checked against measurements. In a related check of 14 measured bonds of H, O, Cl and I atoms to metals, r²SCAN+rVV10 overbound by a mean 12% (28% in the four with a halogen), where RPBE erred by 5%. RPBE has no dispersion term, so can put a state that dispersion binds, as it does a large adsorbed molecule, far too high. The methods' agreement is therefore also counted without it."], "members": [{"member": "0", "note": "Its own record lists a doubt.", "r²SCAN+rVV10": 2.97, "rev-vdW-DF2": 2.57, "RPBE": 1.82}, {"member": "1", "note": "Its own record lists a doubt.", "r²SCAN+rVV10": 2.94, "rev-vdW-DF2": 2.44, "RPBE": 1.48}, {"member": "2", "note": "Its own record lists a doubt.", "r²SCAN+rVV10": 3.07, "rev-vdW-DF2": 2.58, "RPBE": 1.57}], "agreement": {"margin": 0.03, "all methods but RPBE": {"on_each_member's_sign": {"agree": 3, "disagree": 0}, "on_each_pair's_order": {"agree": 1, "disagree": 0, "too_close_to_tell": 2}}, "all methods": {"on_each_member's_sign": {"agree": 3, "disagree": 0}, "on_each_pair's_order": {"agree": 1, "disagree": 1, "too_close_to_tell": 1}}, "rev-vdW-DF2 against r²SCAN+rVV10": {"on_each_member's_sign": {"agree": 3, "disagree": 0}, "on_each_pair's_order": {"agree": 1, "disagree": 0, "too_close_to_tell": 2}, "mean_difference": -0.463, "mean_absolute_difference_as_percent_of_the_mean_size": 15.5, "mean_absolute_difference_in_changes_between_members_as_percent_of_their_mean_size": 76.9}, "RPBE against r²SCAN+rVV10": {"on_each_member's_sign": {"agree": 3, "disagree": 0}, "on_each_pair's_order": {"agree": 1, "disagree": 1, "too_close_to_tell": 1}, "mean_difference": -1.37, "mean_absolute_difference_as_percent_of_the_mean_size": 45.8, "mean_absolute_difference_in_changes_between_members_as_percent_of_their_mean_size": 269.2}}}, {"quantity": "the reaction energy, to the product in the gas, in eV", "methods_and_checks": ["Plane-wave PAW DFT on slabs in the DFT code, with no zero-point terms. A learned potential proposed the structures, r²SCAN+rVV10 converged them, and any other method is a single point on those. This sort of step hasn't been checked against measurements. In a related check of 14 measured bonds of H, O, Cl and I atoms to metals, r²SCAN+rVV10 overbound by a mean 12% (28% in the four with a halogen), where RPBE erred by 5%. RPBE has no dispersion term, so can put a state that dispersion binds, as it does a large adsorbed molecule, far too high. The methods' agreement is therefore also counted without it."], "members": [{"member": "0", "note": "Its own record lists a doubt.", "r²SCAN+rVV10": 2.73, "rev-vdW-DF2": 2.19, "RPBE": 1.16}, {"member": "1", "note": "Its own record lists a doubt.", "r²SCAN+rVV10": 2.55, "rev-vdW-DF2": 2.02, "RPBE": 1.07}, {"member": "2", "note": "Its own record lists a doubt.", "r²SCAN+rVV10": 3.83, "rev-vdW-DF2": 3.18, "RPBE": 1.93}], "agreement": {"margin": 0.03, "all methods but RPBE": {"on_each_member's_sign": {"agree": 3, "disagree": 0}, "on_each_pair's_order": {"agree": 3, "disagree": 0}}, "all methods": {"on_each_member's_sign": {"agree": 3, "disagree": 0}, "on_each_pair's_order": {"agree": 3, "disagree": 0}}, "rev-vdW-DF2 against r²SCAN+rVV10": {"on_each_member's_sign": {"agree": 3, "disagree": 0}, "on_each_pair's_order": {"agree": 3, "disagree": 0}, "mean_difference": -0.573, "mean_absolute_difference_as_percent_of_the_mean_size": 18.9, "mean_absolute_difference_in_changes_between_members_as_percent_of_their_mean_size": 9.4}, "RPBE against r²SCAN+rVV10": {"on_each_member's_sign": {"agree": 3, "disagree": 0}, "on_each_pair's_order": {"agree": 3, "disagree": 0}, "mean_difference": -1.65, "mean_absolute_difference_as_percent_of_the_mean_size": 54.3, "mean_absolute_difference_in_changes_between_members_as_percent_of_their_mean_size": 32.8}}}]}